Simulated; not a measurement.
{"formula": "Na4RuH6", "space_group": "R-3c", "property": "large polarons", "method": {"name": "r²SCAN, by Fröhlich's model and Feynman's solution of it, from the band masses, the Born charges and the vibrations at Γ", "program": "dft", "known_error": "In our tests on six simple semiconductors and halides, the electrons' coupling lay within 20% of the value that follows from measurements in five (listed by Devreese, arXiv:cond-mat/0004497) and was half of it in CuCl (whose measured phonon we took from memory), and holes, edges of d or f bands and compounds of Pb, Bi or Po weren't tested."}, "notes": ["Masses are in electron masses, at the polar phonons' energy from each band edge, and α is the Fröhlich coupling. The model leaves out short-range forces, which can trap a carrier whatever its α.", "Here k is in the reciprocal vectors of the cell that is given.", "The remaining notes are on the crystal's structure and ground state.", "The gap in r²SCAN is typically 20 to 30% too narrow, by our tests."], "values": {"electron_frohlich_coupling": 3.09, "electron_polaron_binding_meV": 148, "electron_polaron_mass_m_e": null, "hole_frohlich_coupling": 12.6, "hole_polaron_binding_meV": null, "hole_polaron_mass_m_e": null, "mean_longitudinal_polar_phonon_meV": 46}, "structure": {"cell": {"a": 9.044, "c": 11.267}, "sites": [["Na", "6a", 0, 0, 0.25], ["Na", "18e", 0.3803, 0, 0.25], ["Ru", "6b", 0, 0, 0], ["H", "36f", 0.0307, 0.1705, 0.4115]], "relaxed_in": "r²SCAN", "starting_structure": "a calculated one from the Materials Project"}, "ground_state": {"method": "r²SCAN", "program": "dft", "energy_above_hull_meV_per_atom": 0, "magnetic_order": "none"}, "notes_on_the_results": {"notes": ["ε∞ is 3.48 and ε₀ is 10.1, and 1/ε∞ − 1/ε₀, as a mean over directions, is 0.188. The longitudinal polar modes that screen most lie between 21 and 178 meV. One mean stands for them only roughly.", "Electrons, at Γ: the conductivity mass is 0.74, and α uses ⟨√m⟩² = 0.76, over 2 bands. Summed over the polar modes, α is 3.09, and with a mean phonon of 46 meV the length √(ħ/2mω) is 10.5 Å. The polaron is bound by 148 meV, and its mass is 1.4. The bands' mixing, which is left out, would make the polaron heavier. By direction and band, the masses run from about 0.36 to 2.2 or more, so one mass stands for them only roughly. The band is no ellipsoid, and by a rough estimate its warping could change the polaron's mass by over a fifth. So the polaron's mass counts as no value.", "Holes, at the zone-boundary point k = (0, 0.5, 1): the conductivity mass is 14, and α uses ⟨√m⟩² = 13, over 2 bands. Summed over the polar modes, α is 12.59, and with a mean phonon of 46 meV the length √(ħ/2mω) is 2.6 Å. The polaron is bound by 905 meV, and its mass is 5500. The bands' mixing, which is left out, would make the polaron heavier. By direction and band, the masses run from about 3.6 to 28 or more, so one mass stands for them only roughly. The polaron's binding and mass count as no value, since so strongly coupled a carrier may well trap itself and hop, which a large polaron's model doesn't describe. Many carriers would lie further from the edge than the band was followed, so the conductivity mass and the polaron's mass are rough. At Γ the valence bands are within 0.03 eV of this edge, so these carriers' values are rough.", "Each band within 0.12 eV of an edge is calculated out to 0.4 Å⁻¹ from it, and interpolated smoothly between the calculated directions. The conductivity mass is from the carriers' mean squared speed in those bands, by Boltzmann's weights. Their kT is set to two fifths of the phonons' energy, so that a parabolic band's current would be carried at that energy.", "For the coupling and the range of masses, a band is taken as a parabola in each direction, which understates α and the polaron's mass where it flattens further out. Where it doesn't reach the phonons' energy, the parabola is fitted where it comes nearest to that, and is rough. In the coupling, a split-off band counts by its Boltzmann factor at 300 K, or is left out if it's over 0.04 eV away and flat in some direction. A polaron's mass is the conductivity mass times the factor that Feynman's whole solution gives for the ellipsoid that best fits its band."]}, "run_times": {"this_property": ["r²SCAN DFPT Γ-point phonons, permittivity and Born charges with their ground state (22 atoms, 54 k-points, further k-points of its own for the field's response): 31 s on 16 vCPUs (AMD EPYC).", "r²SCAN single point with band energies, 2 runs (22 atoms, 32 k-points): 7 s (bands at 56 k-points) and 9 s (bands at 105 k-points) on 16 vCPUs (AMD EPYC).", "Together these used 13 vCPU-minutes."]}}